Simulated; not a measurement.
{"formula": "Cs3RbCd2Sn2", "space_group": "Pm", "property": "orbital make-up of the electronic states", "method": {"name": "r²SCAN, with Löwdin's projections of the states", "program": "our DFT code", "known_error": "In our tests on 61 crystals, our DFT code and VASP agreed within 0.05 eV on a centre and 1 point on a share nine times in ten, but another choice of orbitals often changes a share by 10 to 60% of itself, and typically moves a centre by 0.1 eV, or by 0.3 for an early metal's d and 0.7 for a metal's p."}, "notes": ["Our DFT code projects the states on free atoms' orbitals, made orthogonal by Löwdin's method, and our own script averages over energy, so counts and shares are approximate.", "A shell's centre is the mean energy of the middle 80% of its filled states, over all its element's atoms, and its marks are the means around their 10% and 90% points. Its count includes its share of the bonds, so a formally empty shell has one too.", "In our tests against measurement (in arXiv:1505.05245 and arXiv:2007.11150), r²SCAN put the d states of Zn and Cd 1.6 to 3.2 eV too high.", "Energies are from the valence-band top, and states are counted down to −17 eV. A shell may have gaps between its marks, so its centre is a mean and needn't be a level. Weight in a distant band can pull a mark far out, and the centre too.", "The shares of the highest filled and the lowest empty state are means over any states that are degenerate with them. Those within 0.3 eV can differ, since a flatter band nearby can outweigh that state.", "The empty d shell of Cs isn't projected on, so the other atoms' shares take in part of that weight.", "These states are calculated without spin–orbit coupling, which would split Cs 5p, Rb 4p and Sn 5p."], "caution": "Some of these results are doubtful; see the notes after them.", "structure": {"cell": {"a": 7.262, "b": 6.952, "c": 7.577, "beta": 107.23}, "sites": [["Cs", "1a", 0, 0, 0], ["Cs", "1a", 0.345, 0, 0.6722], ["Cs", "1b", 0.0641, 0.5, 0.3619], ["Rb", "1b", 0.7245, 0.5, 0.6925], ["Cd", "2c", 0.5315, 0.249, 0.1864], ["Sn", "1a", 0.7741, 0, 0.4346], ["Sn", "1b", 0.3028, 0.5, 0.9288]], "relaxed_in": "r²SCAN", "starting_structure": "a calculated one from the Open Quantum Materials Database"}, "values": {"filled_shells": {"Cs 5p": {"electrons_per_atom": 6.0, "centre_eV": -10.14, "lower_mark_eV": -10.4, "upper_mark_eV": -9.8}, "Rb 4p": {"electrons_per_atom": 6.0, "centre_eV": -12.79, "lower_mark_eV": -12.8, "upper_mark_eV": -12.7}, "Cd 4d": {"electrons_per_atom": 10.0, "centre_eV": -8.81, "lower_mark_eV": -9.1, "upper_mark_eV": -8.7}, "Sn 5s": {"electrons_per_atom": 1.7, "centre_eV": -6.23, "lower_mark_eV": -7.8, "upper_mark_eV": -3.2}, "Sn 5p": {"electrons_per_atom": 3.9, "centre_eV": -0.94, "lower_mark_eV": -3.1, "upper_mark_eV": -0.2}}, "shares_within_0.3_eV_of_the_valence_band_top_percent": {"Sn 5p": 78, "Cd 4d": 1, "the rest": 21}, "shares_within_0.3_eV_of_the_conduction_band_bottom_percent": {"Sn 5p": 18, "Sn 5s": 1, "the rest": 82}, "shares_of_the_highest_filled_state_percent": {"Sn 5p": 76, "Cd 4d": 1, "the rest": 23}, "shares_of_the_lowest_empty_state_percent": {"Sn 5p": 19, "the rest": 81}}, "ground_state": {"method": "r²SCAN", "program": "our DFT code", "energy_above_hull_meV_per_atom": 2, "magnetic_order": "none"}, "notes_on_the_results": {"notes": ["The highest energy at which Cs 5p holds most of the states is −9.78 eV, and the next band begins 0.35 eV above that. The highest energy at which Rb 4p holds most of the states is −12.73 eV, and the next band begins 2.25 eV above that.", "The rest of the states lies in shells that aren't named, such as most elements' outer s, or in no orbital, as between the atoms. At the conduction-band bottom it is so large that the named shells are a poor description. Most metals' empty p shells aren't projected on, so their neighbours' counts and shares take in part of that weight.", "The remaining notes are on the crystal's structure and ground state.", "In r²SCAN, a gap as narrow as this crystal's is often half the real one, or less."]}, "run_times": {"this_property": ["Our DFT code, r²SCAN single point with density of states (8 atoms, 100 k-points, 8×8×8 k-mesh for the density of states): 39 s on 16 vCPUs (AMD EPYC)."]}}